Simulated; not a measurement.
{"formula": "Ba3Zn4Si4", "space_group": "Immm", "property": "plasma frequency and Fermi velocity", "method": {"name": "r²SCAN", "program": "The DFT code and BoltzTraP2 26.3.1", "known_error": "In our tests on 28 metals, its plasma frequencies missed the measured ones by 13% in the median and were mostly too high, most of all in the magnets Fe and FeSn, at 1.7 and 2.6 times the measured."}, "notes": ["BoltzTraP2 interpolated the bands from 7005 irreducible k-points. The sums over the Fermi surface are at 300 K, without spin–orbit coupling. The plasma frequency is Drude's, unscreened. All electrons are taken to have one mean free path λ, which isn't calculated. Correlations that make electrons heavier are left out."], "values": {"plasma_frequency_eV": 2.29, "rms_fermi_velocity_1e5_m_per_s": 4.37, "resistivity_times_mean_free_path_1e-16_ohm_m2": 45.3, "lowest_plasma_frequency_eV": 1.19, "highest_plasma_frequency_eV": 2.88, "resistivity_times_mean_free_path_along_best_axis_1e-16_ohm_m2": 29.6, "resistivity_times_mean_free_path_along_worst_axis_1e-16_ohm_m2": 158}, "structure": {"cell": {"a": 4.372, "b": 4.797, "c": 25.016}, "sites": [["Ba", "2a", 0, 0, 0], ["Ba", "4j", 0.5, 0, 0.152], ["Zn", "4i", 0, 0, 0.2527], ["Zn", "4j", 0.5, 0, 0.4035], ["Si", "4i", 0, 0, 0.4509], ["Si", "4j", 0.5, 0, 0.3033]], "relaxed_in": "r²SCAN", "starting_structure": "a calculated one from the Open Quantum Materials Database"}, "ground_state": {"method": "r²SCAN", "program": "dft", "energy_above_hull_meV_per_atom": 28, "magnetic_order": "none"}, "notes_on_the_results": {"notes": ["The plasma frequency is 2.88 eV along a, 2.46 along b and 1.19 along c, with a root mean square of 2.29. On their own k-mesh, these sums have 0.25 states per eV and atom at the Fermi level.", "The resistivity times λ is 29.6 × 10⁻¹⁶ Ω m² along a, 38.3 along b and 158 along c, with a harmonic mean of 45.3."]}, "run_times": {"this_property": ["r²SCAN single point with band energies, 13 runs (11 atoms, 160 k-points): from 9 s (bands at 67 k-points) to 61 s (bands at 2,568 k-points) on 16 vCPUs (AMD EPYC), summing to 6.4 min.", "BoltzTraP2, band interpolation and Boltzmann transport, 5 runs (11 atoms, 4 bands): from 3 s (67 irreducible k-points) to 46 s (2,568 irreducible k-points) on 4 vCPUs (AMD EPYC), summing to 64 s.", "BoltzTraP2, band interpolation and Boltzmann transport (11 atoms, 4 bands, 7,005 irreducible k-points): 3.9 min on 32 vCPUs (AMD EPYC).", "Together these used 3.8 vCPU-hours."]}}